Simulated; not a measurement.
{"formula": "HfSbAs", "space_group": "P4/nmm", "property": "Bader charges", "method": {"name": "r²SCAN, with Bader's analysis of the density", "program": "our DFT code", "known_error": "In our tests on over 100 crystals, our DFT code's and VASP's mean charges of an element differed by 0.01 e in the median, and by about 0.3 e at most, in perchlorates, where our DFT code's match a calculation with all the electrons."}, "notes": ["A Bader charge is not an oxidation state: in a salt it's usually smaller, and in an alloy it also counts how the atoms share the space.", "Our own script averages the atoms' charges, and gives any maximum of the density on a bond between two like atoms of a non-metal or metalloid to those atoms.", "Electrons between the atoms, as in an electride, count as an atom's unless the density has a maximum there.", "The values leave out spin–orbit coupling."], "structure": {"origin_choice": 2, "cell": {"a": 3.896, "c": 8.372}, "sites": [["Hf", "2c", 0.25, 0.25, 0.2475], ["Sb", "2c", 0.25, 0.25, 0.6174], ["As", "2a", 0.75, 0.25, 0]], "relaxed_in": "r²SCAN", "starting_structure": "a calculated one from the Alexandria database"}, "values": {"mean_charges_e": {"Hf": 1.59, "Sb": -0.91, "As": -0.69}, "mean_basin_volumes_Å3": {"Hf": 14.5, "Sb": 28.4, "As": 20.6}}, "ground_state": {"method": "r²SCAN", "program": "our DFT code", "energy_above_hull_meV_per_atom": 130, "magnetic_order": "none"}, "run_times": {"this_property": ["Our DFT code, r²SCAN single point with Bader charges (6 atoms, 648 k-points): 15 s on 4 vCPUs (AMD EPYC)."]}}